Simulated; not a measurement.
{"formula": "MgAl4VO8", "space_group": "R3m", "property": "electric field gradients and quadrupole couplings", "method": {"name": "r²SCAN+U (U = 1 eV on V)", "program": "dft", "known_error": "In our tests on 74 crystals, none a known magnet or with a U, 83 quadrupole couplings lay typically 10% from the measured ones, but small ones can be far off, and in four salts with nearly degenerate d orbitals Fe's Mössbauer splittings were mostly 1.6 to 3 times too large."}, "notes": ["The gradients are for atoms at rest. Vzz is the tensor's principal value of largest size. A coupling is the size of eQVzz/h, for the isotope's tabulated quadrupole moment Q (Stone, IAEA, INDC(NDS)-0833, 2021). A site's number counts its element's sites in the structure's order.", "The gradients are those of the magnetic state, whose order, uneven filling of the orbitals or slight distortion can give a site a gradient or an asymmetry that the structure's symmetry forbids. Where it makes a site's atoms differ, the largest is given. An NQR line leaves out the hyperfine field of that order, which would split it.", "The remaining notes are on the crystal's structure and ground state.", "In our tests on oxides, the gap in r²SCAN with a U missed measured ones by 0.5 eV on average, and was about as often too wide as too narrow.", "r²SCAN+U can choose the wrong magnetic order, or give one to a crystal that really has none."], "caution": "The crystal's structure or ground state is in some doubt; see the notes after the results.", "structure": {"cell": {"a": 5.707, "c": 14.285}, "sites": [["Mg", "3a", 0, 0, 0], ["Al", "3a", 0, 0, 0.2418], ["Al", "9b", 0.171, 0.829, 0.4548], ["V", "3a", 0, 0, 0.623], ["O", "3a", 0, 0, 0.3754], ["O", "3a", 0, 0, 0.8624], ["O", "9b", 0.1544, 0.8456, 0.7189], ["O", "9b", 0.1708, 0.8292, 0.1948]], "relaxed_in": "r²SCAN+U (U = 1 eV on V)", "starting_structure": "a calculated one from the Alexandria database"}, "values": {"sites": {"Mg": {"Vzz_1e21_V_per_m2": -0.3, "asymmetry": 0.0, "isotope": "25Mg", "quadrupole_coupling_size_MHz": 1.42, "highest_NQR_line_MHz": 0.427}, "Al1": {"Vzz_1e21_V_per_m2": 0.44, "asymmetry": 0.0, "Vzz_axis": "along c (towards a neighbouring O)", "isotope": "27Al", "quadrupole_coupling_size_MHz": 1.56, "highest_NQR_line_MHz": 0.469}, "Al2": {"Vzz_1e21_V_per_m2": 1.52, "asymmetry": 0.48, "Vzz_axis": "towards a neighbouring O", "isotope": "27Al", "quadrupole_coupling_size_MHz": 5.37, "highest_NQR_line_MHz": 1.55}, "V": {"Vzz_1e21_V_per_m2": -1.49, "asymmetry": 0.0, "isotope": "51V", "quadrupole_coupling_size_MHz": 1.88, "highest_NQR_line_MHz": 0.403}, "O1": {"Vzz_1e21_V_per_m2": 4.99, "asymmetry": 0.0, "isotope": "17O", "quadrupole_coupling_size_MHz": 3.09, "highest_NQR_line_MHz": 0.927}, "O2": {"Vzz_1e21_V_per_m2": -0.67, "asymmetry": 0.0, "isotope": "17O", "quadrupole_coupling_size_MHz": 0.416, "highest_NQR_line_MHz": 0.125}, "O3": {"Vzz_1e21_V_per_m2": -2.01, "asymmetry": 0.56, "isotope": "17O", "quadrupole_coupling_size_MHz": 1.25, "highest_NQR_line_MHz": 0.354}, "O4": {"Vzz_1e21_V_per_m2": 4.67, "asymmetry": 0.71, "isotope": "17O", "quadrupole_coupling_size_MHz": 2.89, "highest_NQR_line_MHz": 0.801}}}, "ground_state": {"method": "r²SCAN+U", "program": "dft", "energy_above_hull_meV_per_atom": 70, "magnetic_order": "antiferromagnetic"}, "notes_on_the_results": {"notes": ["By Löwdin's projections, Al1's p orbital along the axis of Vzz holds 0.40 electrons, and the two across it 0.38 each on average; Al2's p orbital along the axis of Vzz holds 0.42 electrons, and the two across it 0.44 each on average. These counts move charge from anions to cations, so they compare only between sites with like neighbours, and to about 0.03 electron. In our tests an imbalance of under 0.2 electron followed the gradient poorly.", "The remaining notes are on the crystal's structure and ground state.", "The lowest calculated mixture of competing phases rests on the fitted energy of V, with which that metal's compounds are usually off by 0.1 eV for each of its atoms, and seldom by over 0.3. Alloys and other metal-rich compounds of V are left out in r²SCAN+U, and one of them might lower the mixture."]}, "run_times": {"this_property": ["r²SCAN+U single point with electric field gradients (28 atoms, 200 k-points, spin-polarised): 29 s on 16 vCPUs (AMD EPYC).", "r²SCAN+U single point (28 atoms, 200 k-points, spin-polarised): 35 s on 16 vCPUs (AMD EPYC).", "Together these used 17 vCPU-minutes."]}}